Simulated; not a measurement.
{"formula": "Rb3Ca2PbBr9", "space_group": "P-3m1", "property": "refractive index and optical absorption", "method": {"name": "r²SCAN with spin–orbit coupling, by independent particles, with the shift that would give HSE06's gap without the coupling, and without excitons, local fields or phonons", "program": "dft", "known_error": "In our tests it missed 15 measured gaps of compounds of Tl, Pb or Bi by 0.4 eV on average, mostly too low, and eight refractive indices were 4% too high."}, "notes": ["Each transition is smeared by 0.1 eV, which limits how well an onset is placed.", "In our tests on five halides of Tl or Pb, HSE06's gap with the coupling was 0.4 to 1.0 eV narrower than the measured one.", "The remaining notes are on the crystal's structure and ground state.", "Without spin–orbit coupling, the gap in r²SCAN+rVV10 of a halide of Tl or Pb is typically about 10% too narrow.", "With spin–orbit coupling a gap in r²SCAN+rVV10 is usually too narrow, so it needn't be nearer the real one than the gap without."], "structure": {"cell": {"a": 8.078, "c": 9.913}, "sites": [["Rb", "1a", 0, 0, 0], ["Rb", "2d", "1/3", "2/3", 0.3334], ["Ca", "2d", "1/3", "2/3", 0.8405], ["Pb", "1b", 0, 0, 0.5], ["Br", "3e", 0.5, 0, 0], ["Br", "6i", 0.1704, 0.8296, 0.6731]], "relaxed_in": "r²SCAN+rVV10", "starting_structure": "a calculated one from the Alexandria database"}, "values": {"refractive_index_at_long_wavelengths": 1.79, "electronic_permittivity": 3.19, "refractive_index_at_589_nm": 1.84, "birefringence_at_long_wavelengths": 0.002, "birefringence_at_589_nm": 0.002, "abbe_number": 21, "onset_of_direct_absorption_at_1_per_μm_eV": 4.16, "onset_above_band_gap_eV": 0.14, "onset_of_direct_absorption_at_10_per_μm_eV": 4.22, "direct_absorption_at_589_nm_per_μm": 0, "efficiency_of_an_ideal_solar_cell_0.5_μm_thick_by_direct_absorption_percent": 0.0}, "ground_state": {"method": "r²SCAN+rVV10", "program": "dft", "energy_above_hull_meV_per_atom": 63, "magnetic_order": "none"}, "notes_on_the_results": {"notes": ["Every transition is moved up by 0.41 eV, which without the coupling would make the least direct gap 4.99 eV, as in HSE06. The coupling narrows r²SCAN's least direct gap by 0.83 eV, to 3.74 eV, which the shift makes 4.16 eV. It narrows r²SCAN's band gap by 0.81 eV, and the same change turns the 4.83 eV in HSE06 into 4.02 eV.", "Up to 11 eV, the mean ε₂, smoothed by 0.1 eV, has 6 peaks, of which the lowest in energy and the most prominent are 2.5 at 4.3 eV, 3.8 at 7.4 eV, 3.8 at 8.5 eV and 3.1 at 9.7 eV.", "Without the coupling, by the same functional and shift, absorption would reach 1 per μm at 4.99 eV, which is 0.16 eV above its band gap of 4.83 eV; the index at 589 nm would be 1.82; the Abbe number would be 24.7; a film's efficiency would be 0.0%."]}, "run_times": {"this_property": ["r²SCAN single point, 2 runs (15 atoms): 12 s (18 k-points) and 21 s (100 k-points) on 4 vCPUs (Intel Xeon).", "r²SCAN single point with band energies, 2 runs (15 atoms, 18 k-points): 10 s (bands at 34 k-points) and 18 s (bands at 50 k-points) on 16 vCPUs (Intel Xeon).", "HSE06 single point with band energies (15 atoms, 18 k-points, bands at 3 k-points): 21 s on 16 vCPUs (Intel Xeon).", "r²SCAN+SOC single point with band energies (15 atoms, 18 k-points, with a search for the band edges over many further k-points): 21 s on 16 vCPUs (Intel Xeon).", "r²SCAN+SOC single point with independent-particle optics (15 atoms, 36 k-points, 972-point k-mesh for the optics, 334 bands): 7.0 min on 16 vCPUs (Intel Xeon).", "r²SCAN single point with independent-particle optics (15 atoms, 36 k-points, 972-point k-mesh for the optics, 167 bands): 58 s on 16 vCPUs (Intel Xeon).", "r²SCAN single point with independent-particle optics (15 atoms, 36 k-points, 167 bands, k·p interpolation between the k-points): 70 s on 4 vCPUs (Intel Xeon).", "Together these used 2.6 vCPU-hours."]}}